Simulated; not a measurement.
{"material": "Ru(0001) on SnO₂(110) (rutile structure)", "family": "metal films on oxides and halides", "design": {"metal": "Ru(0001)", "substrate": "SnO2(110)"}, "interface": "Ru(0001) on SnO₂(110) (rutile structure)", "metal_structure": "hcp", "model": "A clean film on a clean face, at 0 K. It is strained to a common cell with at least six of its atoms to a layer, and never to a smaller one or a multiple of that, even where the two lattices match, so it usually meets the face at many different sites. The work of adhesion is the work to part them, or twice the metal's surface energy if that is less. The contact angle follows from it by the Young–Dupré equation.", "method": "r²SCAN+rVV10 with PAW at 450 eV, in the DFT code. The learned potential PET-MAD searched for the face's reconstruction and the film's placing, and DFT relaxed the lowest that it found, with the ceramic's lower half held and the film's outer layers rigid. There is no dipole correction. Each material's crystal and surface energy, and an insulator's band edges, were calculated once beforehand, and aren't among this design's timed runs.", "check_against_measurements": {"summary": "The work of adhesion was compared with published wetting, mostly read at second hand (Harding 1970, Ogino 1973, Li 1992, Gladkikh 2015, and others). Nearly all is of liquid drops, whose works were divided by 0.78, the median ratio of the liquids' measured tensions to the calculated surface energies. On 46 pairs, changes were 0.73 J/m² off, against 0.84 for predicting none, but changes of substrate alone were no better than predicting none, and Fe, Co and Ni on silica came out about 1 J/m² too low. So the least change is supported only for a change of metal. A single contact angle, fitted to all pairs, does better, at 0.60. Pairs that reacted in the laboratory were left out, though some are allowed here, such as Ti on MgO. The angle was not scored, and the height and the barrier are unchecked. Three pairs that were found later, on Y₂O₃ and BaTiO₃, were missed by 0.4 to 0.6 J/m², and leave those figures nearly as they are. Only 16 of the listed crystals were compared, so the rest are unchecked, as are films of Sb, Bi and compounds.", "properties": {"work of adhesion": {"bar": "missed, with an error in a change of 0.73 J/m² where at most 0.45 was allowed, and 73% of signs right where 80% were needed", "least_change_taken_as_resolved": "0.8 J/m²"}}, "failed": {"a work of adhesion's change between two substrates": "an error in a change of 0.68 J/m², against a bar of 0.45 and 0.60 for predicting no change"}}, "warnings": ["A barrier below about 1 eV may be no barrier at all, since r²SCAN's Fermi level stops near its own conduction edge, which lies up to 0.8 eV below HSE06's."], "work_of_adhesion_J_per_m2": 2.15, "work_to_part_J_per_m2": 2.15, "work_to_part_before_sides_relax_J_per_m2": 3.06, "work_to_part_by_PET_MAD_J_per_m2": 1.29, "contact_angle_degrees": 110, "metal_surface_energy_J_per_m2": 3.24, "ceramic_surface_energy_mean_of_both_faces_J_per_m2": 1.61, "first_layer_above_highest_ceramic_atom_angstrom": 1.72, "first_layer_to_nearest_ceramic_atom": {"Ru–O": {"least_angstrom": 1.97, "mean_angstrom": 2.7}, "Ru–Sn": {"least_angstrom": 2.82, "mean_angstrom": 3.3}}, "area_angstrom2": 64.4, "film_principal_strains": [0.0432, -0.0193], "angle_as_laid_between_film_shortest_in_plane_bond_and_face_shortest_repeat_degrees": 14.7, "k_mesh": [4, 3, 1], "electron_barrier_with_HSE06_edges_eV": 0.05, "ceramic_HSE06_gap_on_its_mesh_eV": 2.92, "barrier_range_over_the_middle_atoms_eV": 1.36, "barrier_definition": "The bulk's HSE06 conduction edge, lined up on the electrostatic potential at the slab's middle atoms, less the slab's r²SCAN+rVV10 Fermi level. The range is the span of those atoms' line-ups. That span is between single sites of a thin, relaxed slab, and isn't the mean's error. In 101 test designs the innermost atoms alone moved the mean by at most about 0.25 eV.", "bulk_HSE06_and_r2SCAN_edges_seconds_on_16_CPUs": 33, "structure_relaxed_by_PET_MAD": {"cell_angstrom": [[-6.712, 3.197, 0.0], [-6.712, -6.395, 0.0], [0.0, 0.0, 28.446]], "elements": ["O", "O", "O", "Sn", "Sn", "Sn", "Sn", "Sn", "Sn", "O", "O", "O", "O", "O", "O", "O", "O", "O", "O", "O", "O", "Sn", "Sn", "Sn", "Sn", "Sn", "Sn", "O", "O", "O", "O", "O", "O", "O", "O", "O", "O", "O", "O", "Sn", "Sn", "Sn", "Sn", "Sn", "Sn", "O", "O", "O", "O", "O", "O", "O", "O", "O", "Ru", "Ru", "Ru", "Ru", "Ru", "Ru", "Ru", "Ru", "Ru", "Ru", "Ru", "Ru", "Ru", "Ru", "Ru", "Ru", "Ru", "Ru", "Ru", "Ru", "Ru", "Ru", "Ru", "Ru", "Ru", "Ru", "Ru", "Ru", "Ru", "Ru", "Ru", "Ru", "Ru", "Ru", "Ru", "Ru", "Ru", "Ru", "Ru", "Ru"], "positions_angstrom": [[-10.069, -3.197, 5.5], [-3.357, -0.0, 5.5], [-3.357, -3.197, 5.5], [-6.712, -3.198, 6.886], [-0.0, -0.0, 6.886], [-6.712, -0.0, 6.886], [-10.068, -1.599, 6.672], [-3.356, 1.599, 6.672], [-3.356, -1.599, 6.672], [-5.468, -4.796, 6.657], [-5.468, 1.598, 6.657], [-5.468, -1.599, 6.657], [-7.956, -1.599, 6.657], [-7.956, -4.796, 6.657], [-7.956, 1.598, 6.657], [-10.067, -3.198, 8.12], [-3.355, -0.0, 8.12], [-10.067, -0.0, 8.12], [-6.712, -3.197, 8.879], [-0.0, -0.0, 8.879], [-6.712, -0.0, 8.879], [-10.068, -3.197, 10.178], [-3.356, 0.0, 10.178], [-3.356, -3.197, 10.178], [-6.712, -1.599, 10.178], [-6.712, -4.796, 10.178], [-6.712, 1.599, 10.178], [-8.764, -1.599, 10.178], [-8.764, -4.796, 10.178], [-2.052, -1.599, 10.178], [-11.371, -1.599, 10.178], [-4.66, 1.599, 10.178], [-4.66, -1.599, 10.178], [-6.714, -3.221, 11.558], [-0.003, -0.002, 11.526], [-6.711, 0.028, 11.56], [-10.111, -3.184, 12.187], [-3.31, -0.015, 12.19], [-3.35, -3.193, 12.22], [-6.74, -3.177, 13.698], [0.004, 0.002, 13.592], [-6.676, -0.017, 13.696], [-10.06, -1.595, 13.459], [-3.35, 1.6, 13.405], [-3.358, -1.6, 13.469], [-5.381, -4.808, 13.713], [-5.4, 1.642, 13.584], [-5.378, -1.627, 13.456], [-8.04, -1.562, 13.459], [-8.014, -4.834, 13.574], [-8.038, 1.612, 13.749], [-9.954, -3.227, 14.696], [-3.448, 0.042, 14.7], [-3.378, -3.204, 14.86], [-1.575, -1.531, 16.617], [-4.289, -2.259, 16.648], [-5.061, -4.766, 16.614], [-6.393, -0.279, 16.536], [-6.962, -2.85, 16.541], [-7.649, -5.398, 16.586], [-9.068, -0.841, 16.628], [-9.715, -3.442, 16.65], [-3.652, 0.326, 16.65], [-12.406, -4.128, 16.588], [-2.113, -0.042, 18.664], [-4.842, -0.699, 18.659], [-5.508, -3.253, 18.661], [-6.806, 1.204, 18.652], [-7.492, -1.341, 18.652], [-8.154, -3.877, 18.664], [-2.769, -2.604, 18.685], [-10.179, -1.973, 18.669], [-10.845, -4.543, 18.675], [-6.169, -5.824, 18.646], [-1.657, -1.549, 20.818], [-4.342, -2.189, 20.818], [-5.013, -4.747, 20.818], [-6.355, -0.27, 20.818], [-7.026, -2.828, 20.818], [-7.698, -5.386, 20.818], [-9.04, -0.91, 20.818], [-9.711, -3.468, 20.818], [-3.67, 0.369, 20.818], [-12.396, -4.107, 20.818], [-2.104, -0.057, 22.946], [-4.789, -0.697, 22.946], [-5.46, -3.255, 22.946], [-6.803, 1.222, 22.946], [-7.474, -1.336, 22.946], [-8.145, -3.894, 22.946], [-2.776, -2.615, 22.946], [-10.159, -1.976, 22.946], [-10.83, -4.534, 22.946], [-6.132, -5.813, 22.946]]}, "structure_relaxed_by_DFT": {"cell_angstrom": [[-6.712, 3.197, 0.0], [-6.712, -6.395, 0.0], [0.0, 0.0, 28.446]], "elements": ["O", "O", "O", "Sn", "Sn", "Sn", "Sn", "Sn", "Sn", "O", "O", "O", "O", "O", "O", "O", "O", "O", "O", "O", "O", "Sn", "Sn", "Sn", "Sn", "Sn", "Sn", "O", "O", "O", "O", "O", "O", "O", "O", "O", "O", "O", "O", "Sn", "Sn", "Sn", "Sn", "Sn", "Sn", "O", "O", "O", "O", "O", "O", "O", "O", "O", "Ru", "Ru", "Ru", "Ru", "Ru", "Ru", "Ru", "Ru", "Ru", "Ru", "Ru", "Ru", "Ru", "Ru", "Ru", "Ru", "Ru", "Ru", "Ru", "Ru", "Ru", "Ru", "Ru", "Ru", "Ru", "Ru", "Ru", "Ru", "Ru", "Ru", "Ru", "Ru", "Ru", "Ru", "Ru", "Ru", "Ru", "Ru", "Ru", "Ru"], "positions_angstrom": [[-10.069, -3.197, 5.5], [-3.357, 0.0, 5.5], [-3.357, -3.197, 5.5], [-6.712, -3.198, 6.886], [-0.0, -0.0, 6.886], [-6.712, -0.0, 6.886], [-10.068, -1.599, 6.672], [-3.356, 1.599, 6.672], [-3.356, -1.599, 6.672], [-5.468, -4.796, 6.657], [-5.468, 1.598, 6.657], [-5.468, -1.599, 6.657], [-7.956, -1.599, 6.657], [-7.956, -4.796, 6.657], [-7.956, 1.598, 6.657], [-10.067, -3.198, 8.12], [-3.355, -0.0, 8.12], [-10.067, -0.0, 8.12], [-6.712, -3.197, 8.879], [-0.0, 0.0, 8.879], [-6.712, 0.0, 8.879], [-10.068, -3.197, 10.178], [-3.356, 0.0, 10.178], [-3.356, -3.197, 10.178], [-6.712, -1.599, 10.178], [-6.712, -4.796, 10.178], [-6.712, 1.599, 10.178], [-8.764, -1.599, 10.178], [-8.764, -4.796, 10.178], [-2.052, -1.599, 10.178], [-11.371, -1.599, 10.178], [-4.66, 1.599, 10.178], [-4.66, -1.599, 10.178], [-6.712, -3.222, 11.532], [-0.003, -0.003, 11.515], [-6.71, 0.032, 11.537], [-10.112, -3.186, 12.17], [-3.304, -0.008, 12.171], [-3.343, -3.193, 12.2], [-6.734, -3.168, 13.718], [-0.001, 0.008, 13.584], [-6.674, -0.024, 13.715], [-10.058, -1.597, 13.439], [-3.351, 1.603, 13.395], [-3.359, -1.597, 13.443], [-5.369, -4.81, 13.712], [-5.396, 1.648, 13.593], [-5.366, -1.624, 13.418], [-8.05, -1.563, 13.437], [-8.021, -4.827, 13.564], [-8.05, 1.615, 13.77], [-9.983, -3.226, 14.681], [-3.421, 0.037, 14.676], [-3.375, -3.202, 14.835], [-1.574, -1.546, 16.537], [-4.316, -2.267, 16.593], [-5.06, -4.763, 16.553], [-6.39, -0.301, 16.517], [-6.964, -2.859, 16.513], [-7.656, -5.399, 16.506], [-9.061, -0.845, 16.579], [-9.696, -3.452, 16.623], [-3.674, 0.318, 16.612], [-12.384, -4.156, 16.517], [-2.116, -0.054, 18.572], [-4.849, -0.714, 18.6], [-5.513, -3.269, 18.593], [-6.819, 1.205, 18.56], [-7.507, -1.349, 18.599], [-8.15, -3.902, 18.6], [-2.783, -2.604, 18.607], [-10.19, -1.972, 18.602], [-10.865, -4.542, 18.612], [-6.179, -5.83, 18.548], [-1.664, -1.555, 20.695], [-4.348, -2.194, 20.695], [-5.02, -4.752, 20.695], [-6.362, -0.276, 20.695], [-7.033, -2.834, 20.695], [-7.704, -5.392, 20.695], [-9.047, -0.915, 20.695], [-9.718, -3.473, 20.695], [-3.677, 0.364, 20.695], [-12.403, -4.113, 20.695], [-2.111, -0.063, 22.823], [-4.796, -0.702, 22.823], [-5.467, -3.26, 22.823], [-6.81, 1.216, 22.823], [-7.481, -1.342, 22.823], [-8.152, -3.9, 22.823], [-2.782, -2.621, 22.823], [-10.165, -1.981, 22.823], [-10.836, -4.539, 22.823], [-6.138, -5.818, 22.823]]}, "run_times": ["search of a film's placings with PET-MAD (94 atoms): 47 s on 16 vCPUs (Intel Xeon).", "r²SCAN+rVV10 relaxation of a slab, 5 runs (40 to 94 atoms): 30 to 396 s each on 16 vCPUs (AMD EPYC, Intel Xeon).", "r²SCAN+rVV10 levels of a slab (94 atoms): 157 s on 16 vCPUs (AMD EPYC)."]}